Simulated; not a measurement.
{"formula": "Rb6Zn2O5", "space_group": "C2/m", "property": "effective masses", "method": {"name": "r²SCAN without spin–orbit coupling or phonons, as the bare bands' conductivity masses, averaged over each edge's carriers at 300 K", "program": "The DFT code and BoltzTraP2 26.3.1", "known_error": "We have no test on bands as narrow as its holes', whose masses depend strongly on the functional, and whose real carriers often hop as small polarons, while in our tests the electrons' masses of 12 semiconductors were 8% off HSE06's."}, "notes": ["A carrier's mass is the harmonic mean over directions.", "The distance to the next band is the least at one k-point, among the states within 0.1 eV of the edge.", "Coordinates of k are in the reciprocal axes of the conventional cell.", "The remaining notes are on the crystal's structure and ground state.", "The gap of an oxide of Zn, Cd, In or tetravalent Sn in r²SCAN is often half the real one."], "caution": "Some of these results are doubtful; see the notes after them.", "structure": {"cell": {"a": 6.963, "b": 12.138, "c": 6.846, "beta": 90.44}, "sites": [["Rb", "4g", 0, 0.2317, 0], ["Rb", "4h", 0, 0.2181, 0.5], ["Rb", "4i", 0.3458, 0, 0.6888], ["Zn", "4i", 0.2061, 0, 0.1877], ["O", "2a", 0, 0, 0], ["O", "8j", 0.1931, 0.3657, 0.7247]], "relaxed_in": "r²SCAN", "starting_structure": "a calculated one, made by putting other elements into a structure from the Materials Project or the Crystallography Open Database and relaxing it with the learned potential PET-OMat"}, "values": {"electron_mass_mₑ": 0.41, "electron_masses_by_direction_mₑ": {"at 4° from [101]": 0.37, "along b": 0.41, "at 3° from [10−1]": 0.47}, "electron_density_of_states_mass_mₑ": 0.41, "effective_density_of_conduction_states_at_300_K_per_cm3": 6.5e+18, "conduction_bottom_at": "Γ", "distance_to_the_next_conduction_band_eV": 1.7, "hole_mass_mₑ": 7.3, "hole_masses_by_direction_mₑ": {"at 3° from [101]": 3.3, "along b": 13, "at 2° from [10−1]": 29}, "hole_density_of_states_mass_mₑ": 8.8, "effective_density_of_valence_states_at_300_K_per_cm3": 6.5e+20, "valence_top_at": "zone-boundary point k = (0, 1, 0)", "distance_to_the_next_valence_band_eV": 0.0}, "ground_state": {"method": "r²SCAN", "program": "dft", "energy_above_hull_meV_per_atom": 8, "magnetic_order": "none"}, "notes_on_the_results": {"notes": ["A check of the slopes at some points suggests that the interpolation makes the holes about 9% too heavy."]}, "run_times": {"this_property": ["r²SCAN single point with band energies, 5 runs (13 atoms, 32 k-points): from 9 s (bands at 55 k-points) to 22 s (bands at 320 k-points) on 16 vCPUs (Intel Xeon), summing to 91 s.", "r²SCAN single point with band energies (13 atoms, 32 k-points, bands at 42 k-points): 18 s on 4 vCPUs (Intel Xeon).", "BoltzTraP2, band interpolation and Boltzmann transport (13 atoms, 5 bands, 570 irreducible k-points): 23 s on 4 vCPUs (AMD EPYC).", "Together these used 27 vCPU-minutes."]}}